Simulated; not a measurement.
{"material": "amorphous SiO₂/largely crystalline HfO₂ with an oxide layer of 75% Ta and 25% Zr", "family": "dipole layers between amorphous silica and largely crystalline hafnia", "design": {"dopant": "Zr", "codopant": "Ta", "share": 75}, "added_cations_1e14_per_cm2": {"Ta": 5.44, "Zr": 1.81}, "method": "Learned potentials made this structure. NEP89 quenched the two films, and PET-MAD relaxed them, and then, with every mass set to 25 u, melted the middle of the stack at 5000 K, held it at 3200 K for 4.5 ps, cooled it to 1400 K in 9 ps and then to 100 K, and relaxed it. r²SCAN at 500 eV (PAW, Γ point, dipole correction) then relaxed it for up to 12 steps, towards 0.12 eV/Å. Atoms tagged 0 stayed where the potentials put them, and those tagged 2 moved as one body. The undoped stacks' and crystalline oxides' values were calculated beforehand in the DFT code, with the same PAW files. A threshold shift is the vacuum step of a blank, which is the same stack with a layer of HfO₂, less this stack's.", "check_against_measurements": "This method missed its check: for six elements, differences between mean shifts were 0.32 V off, where 0.25 was allowed and predicting no change gives 0.44. That supports a large change's direction, and not its size. The other quantities are unchecked. No measured shift was compared for Zr.", "limits": "There is no silicon channel, gate metal or fixed charge, and the layer was put at the interface by hand. The potentials have no explicit long-range electrostatics. PET-MAD's energies favour large dipoles more than r²SCAN's do, so it probably exaggerates differences between layers. The slab's free faces can set its gap. The melt's height is fixed by an assumed volume for each oxide, which the added thickness mostly repeats.", "note": "This is one small glass. Its step scatters from glass to glass by 0.6 to 1.2 V, depending on the layer, so only the mean of many is a prediction. A state's shares are as the DFT code divides it among the atoms, and another division would give other shares.", "zero_of_the_shifts": "The blank only adds HfO₂ to HfO₂, which should shift nothing, yet its vacuum step lies 0.26 ± 0.05 V from that of the stack with no layer, for an unknown cause. So the zero of these shifts is unsure by about that much, and those from the blank were mostly more negative than the measured ones. This layer's mean shift is negative from the blank and positive from the stack with no layer, so the calculation doesn't show which way it moves a threshold.", "threshold_shift_of_all_cells_V": {"mean": -0.092, "standard_error": 0.071, "cells": 126, "mean_from_the_stack_with_no_layer": 0.18}, "r2SCAN": {"vacuum_step_hafnia_less_silica_eV": -0.22, "slab_gap_eV": 3.904, "highest_filled_state_shares": {"O": 0.95, "Si": 0.0, "Hf": 0.05, "Ta": 0.0, "Zr": 0.0}, "lowest_empty_state_shares": {"O": 0.34, "Si": 0.0, "Hf": 0.06, "Ta": 0.43, "Zr": 0.17}, "threshold_shift_V": -1.056, "largest_force_left_eV_per_angstrom": 0.674, "dopants": {"Ta": {"effective_coordination_number": 5.25, "oxygen_bond_angstrom": 1.949, "share_of_its_oxygens_on_Si": 0.19, "share_of_its_oxygens_on_Hf": 0.63}, "Zr": {"effective_coordination_number": 5.29, "oxygen_bond_angstrom": 2.071, "share_of_its_oxygens_on_Si": 0.09, "share_of_its_oxygens_on_Hf": 0.82}}, "Si_O_Si_bridges": 43, "oxygens_on_one_Si": 9, "O_O_bonds": 0}, "structure_from_the_learned_potentials": {"cell_angstrom": [10.5, 10.5, 30.0], "elements": "O O O O O O Si O Si Si Si O O O O O Si Si Si O O O O O O Si Si Si O O O Si O O O O Si O O O O Si O O O O Si Si O O Si Si O O Si O O O O O Si Si Si Si O O O Si O O O Si O O Hf O O Hf Hf Hf O O O Hf O O O O Hf O O O Hf O O Hf O O O O Hf O Hf O O Hf O O O O O O Hf Hf Hf O Hf Hf O O O Hf Hf O Hf O O O Hf O Hf O O O O O O O O Hf Hf O O Hf O O Ta O O O O Zr Ta O Ta O O O O Ta O O O O Zr O Ta O O O Ta", "tags": "010001100100101110101101100111011110100001101111011100001100000110101010222211121121122122122121222111221222211122111111122211121211212121222211111111111111111111111111111", "positions_angstrom": [[2.609, 7.785, 8.472], [5.623, 4.226, 12.801], [5.663, 5.964, 8.689], [4.306, 8.141, 6.524], [8.296, 1.01, 6.36], [5.517, 9.908, 13.209], [0.558, 0.394, 12.541], [8.242, 5.737, 7.684], [5.286, 4.387, 8.623], [8.63, 3.857, 11.643], [10.488, 8.053, 6.638], [6.395, 3.799, 7.613], [3.046, 3.089, 11.57], [2.153, 3.563, 5.904], [5.201, 3.778, 10.116], [1.394, 9.885, 9.329], [2.222, 4.502, 11.728], [8.825, 5.439, 6.197], [1.324, 8.259, 9.267], [3.838, 4.085, 7.961], [4.007, 1.148, 9.917], [7.519, 5.163, 17.052], [0.274, 1.742, 6.194], [7.374, 3.011, 11.075], [5.304, 7.782, 14.726], [6.728, 1.001, 6.69], [0.624, 3.317, 6.438], [5.24, 8.258, 13.203], [7.684, 7.147, 9.93], [10.181, 0.403, 11.106], [6.477, 1.127, 8.318], [5.437, 0.415, 9.406], [8.93, 3.463, 13.14], [6.319, 10.48, 10.695], [5.358, 1.817, 12.125], [6.797, 8.0, 7.708], [0.58, 3.542, 9.582], [1.538, 8.068, 6.12], [9.853, 0.628, 8.388], [2.889, 5.972, 6.448], [6.051, 10.086, 6.267], [2.5, 7.285, 12.03], [1.34, 1.961, 9.804], [4.785, 4.361, 5.544], [2.105, 0.657, 11.932], [1.523, 4.622, 10.25], [2.811, 1.654, 10.883], [0.331, 0.529, 9.655], [9.567, 6.902, 5.9], [9.72, 3.534, 10.422], [6.326, 0.487, 12.26], [7.686, 6.929, 11.53], [9.976, 4.324, 5.868], [4.895, 9.647, 8.588], [7.15, 6.618, 8.501], [6.222, 2.207, 5.707], [3.152, 5.825, 11.717], [1.528, 7.764, 10.79], [7.487, 4.775, 5.434], [0.604, 3.731, 7.992], [3.409, 4.463, 6.427], [5.507, 8.925, 7.27], [6.265, 3.812, 5.993], [5.849, 3.265, 11.518], [3.76, 8.187, 12.467], [0.049, 7.833, 8.289], [1.252, 4.474, 12.988], [2.859, 7.511, 6.888], [8.128, 5.395, 11.672], [9.984, 9.557, 6.289], [7.718, 0.766, 12.971], [9.77, 0.587, 6.781], [8.899, 3.619, 22.551], [1.906, 8.87, 22.558], [7.15, 10.284, 23.037], [3.65, 1.224, 24.566], [5.287, 1.729, 20.173], [7.172, 6.155, 18.776], [1.712, 3.509, 20.404], [5.401, 2.371, 24.139], [3.735, 4.623, 20.858], [6.652, 9.925, 16.194], [3.655, 8.915, 24.517], [8.992, 3.556, 20.258], [9.598, 4.602, 18.613], [1.903, 6.148, 22.749], [7.152, 6.475, 24.561], [0.907, 4.418, 16.035], [7.151, 5.034, 23.035], [1.902, 3.62, 22.554], [5.16, 9.544, 18.576], [5.405, 3.617, 22.552], [3.651, 10.283, 23.04], [7.422, 2.993, 18.99], [8.901, 8.868, 22.555], [8.683, 1.889, 14.376], [0.153, 6.474, 24.563], [5.4, 0.896, 22.751], [7.152, 1.225, 24.561], [0.312, 7.626, 20.609], [3.714, 6.131, 19.23], [5.369, 4.292, 16.05], [8.901, 2.372, 24.136], [3.653, 3.666, 24.511], [5.34, 4.788, 18.734], [1.904, 7.619, 24.141], [1.902, 0.898, 22.75], [0.151, 1.226, 24.564], [3.654, 6.473, 24.562], [3.982, 7.153, 17.518], [5.71, 7.022, 19.793], [0.053, 2.408, 20.331], [0.152, 10.285, 23.039], [3.652, 5.034, 23.035], [9.054, 8.927, 20.413], [3.452, 7.614, 20.547], [5.39, 8.288, 16.722], [9.5, 5.049, 16.486], [7.235, 4.741, 20.875], [0.18, 10.07, 20.915], [0.007, 1.403, 13.613], [5.402, 7.62, 24.137], [1.902, 2.371, 24.139], [0.151, 8.916, 24.514], [5.312, 8.849, 20.433], [3.653, 10.153, 20.864], [8.876, 8.441, 15.01], [8.902, 0.895, 22.749], [1.894, 8.974, 20.324], [5.4, 8.868, 22.552], [6.816, 3.234, 17.015], [8.682, 6.969, 19.786], [5.402, 6.146, 22.746], [0.435, 9.238, 16.563], [7.149, 8.917, 24.511], [0.029, 4.951, 20.897], [7.152, 3.668, 24.513], [10.05, 6.102, 14.647], [0.149, 3.667, 24.51], [0.152, 5.035, 23.036], [8.902, 7.62, 24.14], [8.903, 6.147, 22.749], [7.171, 9.645, 20.879], [5.565, 3.624, 20.372], [2.37, 9.935, 18.555], [8.654, 3.213, 16.024], [2.07, 8.628, 16.997], [0.472, 9.414, 13.176], [7.172, 7.728, 17.453], [2.728, 2.317, 19.281], [8.928, 7.733, 12.232], [5.087, 0.698, 15.635], [0.161, 6.281, 19.229], [1.668, 7.568, 18.61], [1.586, 5.513, 14.727], [3.368, 4.881, 14.448], [3.873, 2.034, 14.668], [6.492, 2.188, 15.048], [3.717, 9.655, 16.202], [10.033, 7.847, 13.72], [1.835, 5.138, 19.115], [6.33, 7.467, 12.243], [8.941, 9.61, 18.515], [5.14, 1.699, 17.33], [4.018, 0.852, 18.95], [8.94, 0.572, 15.978], [8.589, 9.45, 16.692], [1.414, 7.072, 13.233], [1.986, 7.092, 15.752], [10.003, 6.732, 17.493], [4.78, 3.644, 14.464]]}, "structure_after_r2SCAN": {"cell_angstrom": [10.5, 10.5, 30.0], "elements": "O O O O O O Si O Si Si Si O O O O O Si Si Si O O O O O O Si Si Si O O O Si O O O O Si O O O O Si O O O O Si Si O O Si Si O O Si O O O O O Si Si Si Si O O O Si O O O Si O O Hf O O Hf Hf Hf O O O Hf O O O O Hf O O O Hf O O Hf O O O O Hf O Hf O O Hf O O O O O O Hf Hf Hf O Hf Hf O O O Hf Hf O Hf O O O Hf O Hf O O O O O O O O Hf Hf O O Hf O O Ta O O O O Zr Ta O Ta O O O O Ta O O O O Zr O Ta O O O Ta", "tags": "010001100100101110101101100111011110100001101111011100001100000110101010222211121121122122122121222111221222211122111111122211121211212121222211111111111111111111111111111", "positions_angstrom": [[2.609, 7.785, 8.472], [5.789, 4.223, 12.67], [5.663, 5.964, 8.689], [4.306, 8.141, 6.524], [8.296, 1.01, 6.36], [5.61, 9.865, 13.14], [0.662, 0.387, 12.436], [8.242, 5.737, 7.684], [5.286, 4.387, 8.623], [8.772, 3.852, 11.638], [10.488, 8.053, 6.638], [6.395, 3.799, 7.613], [3.148, 3.064, 11.518], [2.153, 3.563, 5.904], [5.288, 3.711, 10.067], [1.403, 9.869, 9.306], [2.354, 4.508, 11.57], [8.825, 5.439, 6.197], [1.324, 8.243, 9.273], [3.838, 4.085, 7.961], [4.077, 1.171, 9.865], [7.435, 4.938, 16.607], [0.274, 1.742, 6.194], [7.556, 3.004, 10.949], [5.382, 7.594, 14.487], [6.728, 1.001, 6.69], [0.624, 3.317, 6.438], [5.366, 8.187, 13.012], [7.812, 7.115, 9.882], [10.222, 0.501, 11.053], [6.477, 1.127, 8.318], [5.461, 0.401, 9.385], [8.942, 3.4, 13.143], [6.353, 10.42, 10.638], [5.535, 1.823, 12.084], [6.797, 8.0, 7.708], [0.71, 3.545, 9.561], [1.538, 8.068, 6.12], [9.853, 0.628, 8.388], [2.889, 5.972, 6.448], [6.051, 10.086, 6.267], [2.608, 7.259, 11.959], [1.439, 1.946, 9.72], [4.785, 4.361, 5.544], [2.198, 0.628, 11.82], [1.788, 4.593, 10.032], [2.87, 1.659, 10.805], [0.377, 0.545, 9.614], [9.567, 6.902, 5.9], [9.919, 3.545, 10.476], [6.442, 0.432, 12.177], [7.939, 6.941, 11.496], [9.976, 4.324, 5.868], [4.895, 9.647, 8.588], [7.15, 6.618, 8.501], [6.222, 2.207, 5.707], [3.284, 5.822, 11.598], [1.567, 7.721, 10.771], [7.487, 4.775, 5.434], [0.604, 3.731, 7.992], [3.409, 4.463, 6.427], [5.507, 8.925, 7.27], [6.265, 3.812, 5.993], [6.048, 3.256, 11.418], [3.903, 8.187, 12.254], [0.049, 7.833, 8.289], [1.117, 4.51, 12.575], [2.859, 7.511, 6.888], [8.266, 5.377, 11.639], [9.984, 9.557, 6.289], [7.877, 0.624, 12.792], [9.77, 0.587, 6.781], [8.973, 3.324, 22.111], [1.98, 8.575, 22.118], [7.224, 9.989, 22.596], [3.724, 0.929, 24.125], [5.256, 1.415, 19.796], [7.308, 5.785, 18.439], [1.759, 3.26, 19.96], [5.475, 2.076, 23.699], [3.801, 4.322, 20.417], [6.622, 9.723, 15.961], [3.729, 8.62, 24.076], [9.02, 3.213, 19.867], [9.414, 4.421, 18.29], [1.977, 5.853, 22.308], [7.226, 6.18, 24.121], [0.765, 3.98, 15.649], [7.225, 4.739, 22.595], [1.976, 3.325, 22.114], [5.194, 9.29, 18.202], [5.478, 3.322, 22.112], [3.725, 9.988, 22.6], [7.386, 2.653, 18.666], [8.975, 8.573, 22.115], [8.805, 1.701, 14.258], [0.227, 6.179, 24.123], [5.474, 0.602, 22.311], [7.226, 0.93, 24.121], [0.364, 7.315, 20.283], [3.814, 5.78, 18.845], [5.192, 4.013, 15.716], [8.974, 2.076, 23.696], [3.727, 3.371, 24.07], [5.418, 4.423, 18.305], [1.978, 7.324, 23.701], [1.976, 0.603, 22.31], [0.225, 0.931, 24.123], [3.727, 6.178, 24.121], [3.931, 7.011, 17.224], [5.765, 6.703, 19.333], [0.126, 2.146, 19.84], [0.226, 9.99, 22.599], [3.726, 4.739, 22.595], [9.112, 8.675, 19.994], [3.494, 7.294, 20.085], [5.455, 8.034, 16.476], [9.427, 4.796, 16.062], [7.292, 4.495, 20.429], [0.26, 9.798, 20.471], [0.159, 1.387, 13.54], [5.476, 7.325, 23.697], [1.976, 2.076, 23.699], [0.225, 8.621, 24.074], [5.359, 8.526, 20.021], [3.686, 9.831, 20.419], [8.756, 8.107, 14.82], [8.975, 0.6, 22.308], [1.919, 8.672, 19.892], [5.474, 8.573, 22.112], [6.677, 2.997, 16.718], [8.731, 6.749, 19.434], [5.476, 5.851, 22.306], [0.759, 8.582, 15.528], [7.223, 8.622, 24.071], [0.079, 4.647, 20.459], [7.226, 3.373, 24.073], [10.17, 5.961, 14.428], [0.223, 3.372, 24.07], [0.225, 4.74, 22.596], [8.976, 7.325, 23.7], [8.976, 5.852, 22.309], [7.224, 9.364, 20.425], [5.635, 3.28, 19.97], [2.38, 9.632, 18.079], [8.598, 2.884, 15.919], [2.255, 8.203, 16.586], [0.591, 9.384, 12.939], [7.224, 7.48, 17.169], [2.754, 2.09, 18.803], [9.195, 7.677, 12.202], [5.015, 0.434, 15.253], [0.157, 6.03, 18.867], [1.541, 7.373, 18.202], [1.562, 5.148, 14.466], [3.277, 4.412, 13.94], [3.846, 1.706, 14.316], [6.469, 1.948, 14.79], [3.755, 9.334, 15.816], [10.293, 7.858, 13.796], [1.873, 4.913, 18.692], [6.534, 7.517, 12.103], [9.165, 9.259, 18.078], [5.077, 1.424, 16.981], [3.981, 0.567, 18.561], [9.077, 0.205, 15.631], [8.415, 9.168, 16.366], [1.631, 7.035, 13.241], [2.203, 6.454, 15.65], [9.961, 6.421, 17.11], [4.796, 3.33, 14.102]]}, "run_times": ["melt and quench of 2 cells with the learned potential PET-MAD, 64 runs (171 atoms): 2,105 to 7,622 s each on 4 vCPUs (AMD EPYC, Intel Xeon).", "r²SCAN relaxation, 127 runs (171 atoms): 131 to 678 s each on 16 vCPUs (AMD EPYC, Intel Xeon).", "HSE06 single point, 4 runs (171 atoms): 549 to 724 s each on 16 vCPUs (AMD EPYC)."]}